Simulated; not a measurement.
{"formula": "Ag2MnGeTe4", "space_group": "I-42m", "property": "orbital make-up of the electronic states", "method": {"name": "r²SCAN+rVV10, with Löwdin's projections of the states", "program": "our DFT code", "known_error": "In our tests on 61 crystals, our DFT code and VASP agreed within 0.05 eV on a centre and 1 point on a share nine times in ten, but another choice of orbitals often changes a share by 10 to 60% of itself, and typically moves a centre by 0.1 eV, or by 0.3 for an early metal's d and 0.7 for a metal's p."}, "notes": ["Our DFT code projects the states on free atoms' orbitals, made orthogonal by Löwdin's method, and our own script averages over energy, so counts and shares are approximate.", "A shell's centre is the mean energy of the middle 80% of its filled states, over all its element's atoms, and its marks are the means around their 10% and 90% points. Its count includes its share of the bonds, so a formally empty shell has one too.", "Energies are from the valence-band top, and states are counted down to −12 eV, or −17 for Ge 4s, Ge 4p, Te 5s and Te 5p. A shell may have gaps between its marks, so its centre is a mean and needn't be a level. Weight in a distant band can pull a mark far out, and the centre too.", "The shares of the highest filled and the lowest empty state are means over any states that are degenerate with them. Those within 0.3 eV can differ, since a flatter band nearby can outweigh that state.", "The rest of the states lies in shells that aren't named, such as most elements' outer s, or in no orbital, as between the atoms. Most metals' empty p shells aren't projected on, so their neighbours' counts and shares take in part of that weight.", "These states are calculated without spin–orbit coupling, which would split Te 5p, and could mix or swap the make-up of the band edges.", "The remaining notes are on the crystal's structure and ground state.", "The ground state's band edges weren't searched for again with spin–orbit coupling, so its gap with that may be too wide. The ground state's two gaps alone don't show whether spin–orbit coupling has inverted the bands.", "r²SCAN+rVV10 can choose the wrong magnetic order, or give one to a crystal that really has none."], "caution": "The crystal's structure or ground state is in some doubt; see the notes after the results.", "values": {"filled_shells": {"Ag 4d": {"electrons_per_atom": 9.9, "centre_eV": -4.05, "lower_mark_eV": -4.8, "upper_mark_eV": -2.3}, "Mn 3d": {"electrons_per_atom": 5.4, "centre_eV": -3.48, "lower_mark_eV": -4.4, "upper_mark_eV": -1.7}, "Ge 4s": {"electrons_per_atom": 1.4, "centre_eV": -9.62, "lower_mark_eV": -12.6, "upper_mark_eV": -6.5}, "Ge 4p": {"electrons_per_atom": 2.4, "centre_eV": null, "lower_mark_eV": null, "upper_mark_eV": -2.2}, "Te 5s": {"electrons_per_atom": 1.8, "centre_eV": -11.36, "lower_mark_eV": -12.5, "upper_mark_eV": -7.3}, "Te 5p": {"electrons_per_atom": 4.6, "centre_eV": -2.78, "lower_mark_eV": -5.1, "upper_mark_eV": -0.6}}, "shares_within_0.3_eV_of_the_valence_band_top_percent": {"Te 5p": 74, "Ag 4d": 14, "Mn 3d": 7, "Ge 4p": 1, "the rest": 3}, "shares_within_0.3_eV_of_the_conduction_band_bottom_percent": {"Te 5p": 52, "Ge 4s": 21, "Mn 3d": 10, "Te 5s": 4, "Ag 4d": 3, "Ge 4p": 1, "the rest": 9}, "shares_of_the_highest_filled_state_percent": {"Te 5p": 72, "Ag 4d": 14, "Mn 3d": 10, "the rest": 2}, "shares_of_the_lowest_empty_state_percent": {"Te 5p": 37, "Ge 4s": 21, "Te 5s": 13, "Mn 3d": 11, "Ag 4d": 1, "the rest": 17}}, "structure": {"cell": {"a": 6.229, "c": 12.689}, "sites": [["Ag", "4d", 0, 0.5, 0.25], ["Mn", "2a", 0, 0, 0], ["Ge", "2b", 0, 0, 0.5], ["Te", "8i", 0.241, 0.241, 0.3794]], "relaxed_in": "r²SCAN+rVV10", "starting_structure": "a calculated one from the Materials Project"}, "ground_state": {"method": "r²SCAN+rVV10", "program": "our DFT code", "energy_above_hull_meV_per_atom": 39, "magnetic_order": "antiferromagnetic"}, "notes_on_the_results": {"notes": ["Part of Ge 4p lies far down, among the s bands, which pull its lower mark down to −11.4 eV, and can pull its centre too, which comes out at −4.92 eV, so neither is given as a value.", "The remaining notes are on the crystal's structure and ground state.", "Calculated moments can open a gap as narrow as this crystal's in one that is really a metal, as r²SCAN's do in TaSe₂, though a real gap may also be wider."]}, "run_times": {"this_property": ["Our DFT code, r²SCAN+rVV10 single point with density of states (16 atoms, 6×6×6 k-mesh, 10×10×10 k-mesh for the density of states, spin-polarised): 5.1 min on 16 vCPUs (AMD EPYC)."]}}